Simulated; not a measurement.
{"formula": "Zn5SeS4", "space_group": "I-4m2", "property": "Seebeck coefficient against doping and temperature", "of": {"carriers": "electrons"}, "method": {"name": "Boltzmann equation at a constant relaxation time, on HSE06's bands with spin–orbit coupling, as our own script fitted them to its levels and r²SCAN's", "program": "The DFT code and BoltzTraP2 26.3.1", "known_error": "In our only tests with gaps over 1 eV in r²SCAN, on three oxides and TiCoSb, whose gaps reach 2.2 eV, it fell short of all 14 measured coefficients, typically by a third. Our checks add no k-points between the lines that a note describes, so a value can occasionally be off by several times what they show, above all where many bands cross near an edge, as in a supercell."}, "notes": ["Each mass is that of one parabolic band with as many electrons and the same conductivity or Seebeck coefficient.", "The values without an axis are for grains of all orientations side by side.", "While one sign of carrier conducts, the coefficient depends on how the relaxation time changes with energy, and not on its length. The second set of values has scattering in proportion to the density of states, which in doped crystals missed measurements by more, nearly always falling short, and sometimes had the wrong sign.", "The highest power factor is sought among the dopings of 10¹⁷ to 10²¹ per cm³ that give the coefficient the carriers' own sign, and leave the Fermi level within 0.5 eV of the gap.", "Doping only moves the Fermi level in the static crystal's bands, which is crude at 10²¹ per cm³. Phonon drag and polarons are left out, and whether the crystal can be so doped or so heated isn't calculated.", "The remaining notes are on the crystal's structure and ground state.", "The gap in r²SCAN is typically 20 to 30% too narrow, by our tests."], "caution": "Some of these results are doubtful; see the notes after them.", "structure": {"cell": {"a": 3.851, "c": 27.201}, "sites": [["Zn", "2a", 0, 0, 0], ["Zn", "4e", 0, 0, 0.1957], ["Zn", "4e", 0, 0, 0.4022], ["Se", "2c", 0, 0.5, 0.25], ["S", "4f", 0, 0.5, 0.0489], ["S", "4f", 0, 0.5, 0.6468]], "relaxed_in": "r²SCAN", "starting_structure": "a calculated one from the Materials Project"}, "values": {"net_doping_per_cm3": [1e+18, 1e+19, 1e+20, 1e+21], "seebeck_coefficient_microvolt_per_K": {"300 K": [-280, -112, -29, null], "600 K": [-371, -185, -58, null], "900 K": [-426, -234, -84, null]}, "seebeck_coefficient_with_scattering_by_density_of_states_microvolt_per_K": {"300 K": [-235, -77, -12, null], "600 K": [-320, -138, -26, null], "900 K": [-371, -182, -41, null]}, "seebeck_coefficient_by_axis_microvolt_per_K": {"a": {"300 K": [-280, -112, -29, null], "600 K": [-371, -185, -58, null], "900 K": [-426, -234, -85, null]}, "c": {"300 K": [-281, -112, -29, null], "600 K": [-371, -184, -57, null], "900 K": [-425, -234, -82, null]}}, "conductivity_over_relaxation_time_1e18_per_ohm_m_s": {"300 K": [0.14, 1.4, 11, null], "600 K": [0.14, 1.3, 11, null], "900 K": [0.13, 1.3, 11, null]}, "conductivity_over_relaxation_time_by_axis_1e18_per_ohm_m_s": {"a": {"300 K": [0.14, 1.4, 11, null], "600 K": [0.14, 1.3, 11, null], "900 K": [0.13, 1.3, 11, null]}, "c": {"300 K": [0.14, 1.4, 11, null], "600 K": [0.14, 1.3, 11, null], "900 K": [0.13, 1.3, 11, null]}}, "fermi_level_above_the_conduction_band_bottom_eV": {"300 K": [-0.01, 0.08, 0.36, null], "600 K": [-0.09, 0.05, 0.35, null], "900 K": [-0.19, 0.01, 0.34, null]}, "conductivity_mass_in_electron_masses": {"300 K": [0.2, 0.2, 0.25, null], "600 K": [0.21, 0.21, 0.25, null], "900 K": [0.22, 0.22, 0.26, null]}, "seebeck_mass_in_electron_masses": {"300 K": [0.19, 0.19, 0.21, null], "600 K": [0.19, 0.19, 0.21, null], "900 K": [0.2, 0.2, 0.21, null]}, "highest_power_factor_over_relaxation_time_1e10_W_per_m_K2_s": {"300 K": 1.8, "600 K": 4.8, "900 K": 8.6}, "doping_at_that_power_factor_per_cm3": {"300 K": 7e+18, "600 K": 2e+19, "900 K": 4e+19}, "seebeck_coefficient_at_that_power_factor_microvolt_per_K": {"300 K": -133, "600 K": -134, "900 K": -137}, "gap_of_these_bands_eV": 2.97}, "ground_state": {"method": "r²SCAN", "program": "dft", "energy_above_hull_meV_per_atom": 6, "magnetic_order": "none"}, "notes_on_the_results": {"notes": ["The bands are r²SCAN's, corrected by a fit to HSE06's own levels at 37 k-points. Near the edges the fit misses a point that is left out of it by about 2 meV, on average.", "The bands have a gap of 2.97 eV, against a gap of 2.36 eV in r²SCAN with spin–orbit coupling.", "The sums count the calculated bands' states within 1.2 eV of the band edges, with BoltzTraP2's limit on the Fermi function's argument (fd._FD_XMAX) set to 60. For the second set, our script finds the mean squared velocity at each energy in bins of 0.005 meV, on up to eight randomly shifted k-meshes.", "BoltzTraP2 interpolated the bands from 395 k-points that symmetry leaves distinct, and misses further points near the edges by about 1 meV. The crystal's lattice planes lie up to 13.6 Å apart, so each k-point near a band edge was put on a line of 16 across the zone, at right angles to those planes. As a check, the sums were repeated with lines of half as many, and with a Fourier series that is smoother from one line to the next, each time with other random shifts. That changes the given tables of Seebeck coefficients and conductivities by 2% or less, with a coefficient's size taken as at least 86 μV/K and at most 500.", "A null Seebeck coefficient at one doping is where the Fermi level would lie over 0.5 eV beyond the gap, which wasn't calculated."]}, "run_times": {"this_property": ["r²SCAN+SOC single point with band energies, 3 runs (10 atoms, 49 k-points): from 15 s (bands at 37 k-points) to 42 s (bands at 73 k-points) on 16 vCPUs (Intel Xeon), summing to 79 s.", "r²SCAN+SOC single point with band energies, 3 runs (10 atoms, 49 k-points): from 33 s (bands at 6 k-points) to 35 s (bands at 3 k-points) on 4 vCPUs (Intel Xeon), summing to 1.7 min.", "Gaussian-process model of a hybrid's correction to the bands, 3 runs: 1 to 2 s each on 4 vCPUs, summing to 4 s.", "HSE06+SOC single point with band energies, 2 runs (10 atoms, 25 k-points, light settings): 3.2 min (bands at 13 k-points) and 4.3 min (bands at 18 k-points) on 16 vCPUs (Intel Xeon).", "r²SCAN+SOC single point with band energies, 3 runs (10 atoms, 49 k-points, bands at 97 k-points): 32 to 35 s each on 16 vCPUs (Intel Xeon), summing to 1.7 min.", "BoltzTraP2, band interpolation and Boltzmann transport, 3 runs (10 atoms, 18 bands): from 22 s (395 irreducible k-points) to 30 s (225 irreducible k-points) on 4 vCPUs (AMD EPYC), summing to 80 s.", "Together these used 3.0 vCPU-hours."]}}